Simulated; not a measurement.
{"material": "amorphous Ti₀.₉Ta₀.₁O₂.₀₅ on 3C-SiC", "family": "amorphous insulators on silicon, germanium and other cubic channels", "design": {"channel": "3C-SiC", "host": "Ti", "guest": "Ta", "share": 0.1, "nitrogen": 0}, "what": "one periodic stack of amorphous Ti₀.₉Ta₀.₁O₂.₀₅ and 3C-SiC(001), with two interfaces", "formula": "Ta2Ti22C60O69Si70", "method": "A stack is periodic, with two abrupt interfaces on 3C-SiC(001), and has no native oxide, interlayer, hydrogen or fixed charge. Both of the channel's faces end in Si. The insulator has just enough extra anions to take the electrons of the faces' cut bonds. The insulator was melted and quenched between the faces by the learned potential PET-MAD, with every mass set to 25 u, under restraints that keep the channel whole, its back bonds free of anions, the anions apart and the film unpolarised. Then r²SCAN relaxed it for up to about eight steps at one k-point, with the channel's inner planes held, and lined up the two sides by the potentials at their atoms. The insulator's edges are medians over 6 cells of the glass alone, which PET-MAD quenched and r²SCAN relaxed. They are from PBE0 with 1/ε∞ of exact exchange, in one snapshot of PET-MAD's zero-point and 300 K vibrations. The channel's edges are HSE06's at r²SCAN's lattice, with the valence edge raised as spin–orbit coupling raises r²SCAN's. The code is our DFT code, but for the channel's lattice and spin–orbit shift and the glass's ε∞, which are VASP's.", "check_against_measurements": {"summary": "This method failed its check, against internal photoemission from one group on 12 channels and photoemission from seven groups on silicon. Between channels, a change in the insulator's conduction edge over the channel's valence edge was 0.68 eV off (root mean square), where 0.5 was allowed and predicting no change gives 0.70. A change of insulator was 0.69 eV off for electrons, against 0.64, and 0.87 for holes, against 0.92. Without silica, both were about twice as far off as predicting no change. Against internal photoemission, the conduction edges of insulators other than silica lay 0.5 eV too low on silicon, on average, and 0.5 eV too high on germanium. Barriers for holes were 0.7 eV too high on average, and Al₂O₃'s and HfO₂'s on silicon 0.9 to 2.3 eV too high. Nine of the alloy channels weren't compared, SiGe among them. The channel's gap, which the barrier for electrons subtracts, is unchecked, as are the density, the permittivity and the bonds.", "properties": {}}, "caveats": ["The potential feels no long-range field, and it sets where the ions near the interface end up, and so the interface's dipole. Melting eight pairs again in r²SCAN moved their mean barriers by up to 0.7 eV, and the standard errors leave that out.", "A stack has a gap if r²SCAN gives it over 0.3 eV at its one k-point. The others are averaged in, and the mean is unsound if they are the majority.", "By our own rule, a cell is partly crystallised if its cations' strongest Bragg peak is over half a perfect crystal's. Glassy ones have 0.15 to 0.4 of it, and some lie between.", "The hybrid's gaps of these glasses can miss those of real films by about 2 eV either way. Silica's is 9.9 eV against a measured 8.9 (Afanas'ev and Stesmans, 2000)."], "this_stack": {"electron_barrier_ev": 1.102, "hole_barrier_ev": 1.33, "r2scan_gap_at_one_k_point_ev": 2.22}, "mean_of_all_stacks": {"electron_barrier_ev": 0.853, "hole_barrier_ev": 1.579, "percent_with_a_gap": 100.0}, "partly_crystallised": false, "strongest_bragg_peak_of_the_cations": 0.375, "mean_atom_of_the_channel_faces": {"bonds_to_insulator_anions": 2.0, "bonds_to_insulator_cations": 0.0, "bonds_along_the_face": 0.0, "share_with_under_four_bonds": 0.0}, "largest_force_left_ev_angstrom": 0.07, "quench_ps": 14.4, "structure_from_learned_potential": {"lattice_angstrom": [[8.708, 4.354, 0.0], [-4.354, 8.708, 0.0], [0.0, 0.0, 29.132]], "sites_fractional": [["Si", 0.9992, 0.001, 0.4477], ["Si", 0.2853, 0.0981, 0.4453], ["Si", 0.2129, 0.4048, 0.445], ["Si", 0.4992, 0.5, 0.4474], ["Si", 0.4248, 0.8147, 0.4517], ["Si", 0.7136, 0.9052, 0.446], ["Si", 0.5727, 0.1849, 0.4485], ["Si", 0.9245, 0.3227, 0.4546], ["Si", 0.7849, 0.5975, 0.445], ["Si", 0.0703, 0.6819, 0.4514], ["C", 0.2498, 0.2506, 0.4088], ["C", 0.3504, 0.9478, 0.4117], ["C", 0.448, 0.6558, 0.4133], ["C", 0.5494, 0.3458, 0.4123], ["C", 0.6473, 0.05, 0.4102], ["C", 0.7482, 0.7519, 0.4092], ["C", 0.8504, 0.4491, 0.4111], ["C", 0.9473, 0.1575, 0.4145], ["C", 0.0498, 0.8448, 0.4137], ["C", 0.147, 0.5518, 0.4103], ["Si", 0.097, 0.2017, 0.3737], ["Si", 0.1995, 0.8953, 0.3748], ["Si", 0.2981, 0.6044, 0.3745], ["Si", 0.4003, 0.2992, 0.3728], ["Si", 0.499, 0.9989, 0.3728], ["Si", 0.5981, 0.7015, 0.3733], ["Si", 0.7009, 0.3961, 0.3744], ["Si", 0.7996, 0.1047, 0.3748], ["Si", 0.9005, 0.7992, 0.3734], ["Si", 0.9988, 0.4994, 0.3729], ["C", 0.15, 0.05, 0.3363], ["C", 0.45, 0.15, 0.3363], ["C", 0.35, 0.45, 0.3363], ["C", 0.65, 0.55, 0.3363], ["C", 0.55, 0.85, 0.3363], ["C", 0.85, 0.95, 0.3363], ["C", 0.75, 0.25, 0.3363], ["C", 0.05, 0.35, 0.3363], ["C", 0.95, 0.65, 0.3363], ["C", 0.25, 0.75, 0.3363], ["Si", 0.0, 0.0, 0.2989], ["Si", 0.3, 0.1, 0.2989], ["Si", 0.2, 0.4, 0.2989], ["Si", 0.5, 0.5, 0.2989], ["Si", 0.4, 0.8, 0.2989], ["Si", 0.7, 0.9, 0.2989], ["Si", 0.6, 0.2, 0.2989], ["Si", 0.9, 0.3, 0.2989], ["Si", 0.8, 0.6, 0.2989], ["Si", 0.1, 0.7, 0.2989], ["C", 0.25, 0.25, 0.2616], ["C", 0.35, 0.95, 0.2616], ["C", 0.45, 0.65, 0.2616], ["C", 0.55, 0.35, 0.2616], ["C", 0.65, 0.05, 0.2616], ["C", 0.75, 0.75, 0.2616], ["C", 0.85, 0.45, 0.2616], ["C", 0.95, 0.15, 0.2616], ["C", 0.05, 0.85, 0.2616], ["C", 0.15, 0.55, 0.2616], ["Si", 0.1, 0.2, 0.2242], ["Si", 0.2, 0.9, 0.2242], ["Si", 0.3, 0.6, 0.2242], ["Si", 0.4, 0.3, 0.2242], ["Si", 0.5, 1.0, 0.2242], ["Si", 0.6, 0.7, 0.2242], ["Si", 0.7, 0.4, 0.2242], ["Si", 0.8, 0.1, 0.2242], ["Si", 0.9, 0.8, 0.2242], ["Si", 1.0, 0.5, 0.2242], ["C", 0.15, 0.05, 0.1868], ["C", 0.45, 0.15, 0.1868], ["C", 0.35, 0.45, 0.1868], ["C", 0.65, 0.55, 0.1868], ["C", 0.55, 0.85, 0.1868], ["C", 0.85, 0.95, 0.1868], ["C", 0.75, 0.25, 0.1868], ["C", 0.05, 0.35, 0.1868], ["C", 0.95, 0.65, 0.1868], ["C", 0.25, 0.75, 0.1868], ["Si", 0.0, 0.0, 0.1495], ["Si", 0.3, 0.1, 0.1495], ["Si", 0.2, 0.4, 0.1495], ["Si", 0.5, 0.5, 0.1495], ["Si", 0.4, 0.8, 0.1495], ["Si", 0.7, 0.9, 0.1495], ["Si", 0.6, 0.2, 0.1495], ["Si", 0.9, 0.3, 0.1495], ["Si", 0.8, 0.6, 0.1495], ["Si", 0.1, 0.7, 0.1495], ["C", 0.25, 0.25, 0.1121], ["C", 0.35, 0.95, 0.1121], ["C", 0.45, 0.65, 0.1121], ["C", 0.55, 0.35, 0.1121], ["C", 0.65, 0.05, 0.1121], ["C", 0.75, 0.75, 0.1121], ["C", 0.85, 0.45, 0.1121], ["C", 0.95, 0.15, 0.1121], ["C", 0.05, 0.85, 0.1121], ["C", 0.15, 0.55, 0.1121], ["Si", 0.0989, 0.2052, 0.076], ["Si", 0.1967, 0.9001, 0.0749], ["Si", 0.2993, 0.6002, 0.0717], ["Si", 0.4027, 0.2991, 0.0758], ["Si", 0.4995, 0.9945, 0.0756], ["Si", 0.5952, 0.6955, 0.073], ["Si", 0.6999, 0.3981, 0.0752], ["Si", 0.8002, 0.1002, 0.0763], ["Si", 0.8989, 0.8024, 0.0756], ["Si", 0.002, 0.5048, 0.074], ["C", 0.1468, 0.0559, 0.0405], ["C", 0.4534, 0.1461, 0.0409], ["C", 0.3577, 0.4448, 0.0354], ["C", 0.6469, 0.5425, 0.0354], ["C", 0.5406, 0.8435, 0.0347], ["C", 0.8469, 0.9527, 0.0389], ["C", 0.7533, 0.248, 0.0389], ["C", 0.0534, 0.3562, 0.036], ["C", 0.9471, 0.6557, 0.0373], ["C", 0.238, 0.7519, 0.0331], ["Si", 0.9939, 0.0201, 0.0039], ["Si", 0.2999, 0.1036, 0.0063], ["Si", 0.2129, 0.3809, 0.9996], ["Si", 0.5142, 0.4624, 0.9952], ["Si", 0.3775, 0.8226, 0.9955], ["Si", 0.6989, 0.894, 0.0025], ["Si", 0.6068, 0.1792, 0.0043], ["Si", 0.8986, 0.3068, 0.0017], ["Si", 0.7981, 0.6007, 0.0023], ["Si", 0.0722, 0.731, 0.9943], ["O", 0.7373, 0.0176, 0.7396], ["O", 0.2558, 0.5791, 0.8638], ["O", 0.5559, 0.4064, 0.5454], ["Ti", 0.5718, 0.214, 0.5494], ["Ti", 0.7962, 0.7477, 0.829], ["O", 0.1735, 0.1174, 0.6051], ["Ti", 0.4187, 0.4521, 0.5848], ["O", 0.9946, 0.0644, 0.7326], ["O", 0.8467, 0.9943, 0.5973], ["O", 0.8509, 0.7365, 0.6406], ["O", 0.4155, 0.1438, 0.6616], ["O", 0.0811, 0.3556, 0.4743], ["O", 0.1448, 0.0512, 0.4734], ["O", 0.0078, 0.5118, 0.6793], ["O", 0.5155, 0.0247, 0.5638], ["Ti", 0.4895, 0.5267, 0.7587], ["O", 0.0353, 0.6517, 0.9467], ["O", 0.799, 0.5912, 0.7919], ["O", 0.1014, 0.6449, 0.5974], ["O", 0.2539, 0.234, 0.9759], ["O", 0.6564, 0.222, 0.6971], ["O", 0.8638, 0.3299, 0.7634], ["O", 0.5624, 0.3115, 0.9746], ["O", 0.4218, 0.1462, 0.4739], ["O", 0.6314, 0.7702, 0.576], ["Ta", 0.7636, 0.3663, 0.8187], ["O", 0.9183, 0.6463, 0.474], ["O", 0.0661, 0.5271, 0.7743], ["Ti", 0.3521, 0.0763, 0.6047], ["O", 0.947, 0.1619, 0.9755], ["O", 0.8696, 0.4238, 0.8693], ["O", 0.8546, 0.9515, 0.4739], ["O", 0.7836, 0.4778, 0.61], ["O", 0.6421, 0.5547, 0.4723], ["Ti", 0.4774, 0.8406, 0.5537], ["O", 0.344, 0.6239, 0.7825], ["O", 0.9408, 0.736, 0.7245], ["O", 0.727, 0.1824, 0.8308], ["O", 0.6535, 0.0388, 0.9756], ["O", 0.3888, 0.2436, 0.574], ["O", 0.6213, 0.9374, 0.6628], ["O", 0.3941, 0.9297, 0.7153], ["O", 0.067, 0.8978, 0.6501], ["O", 0.1576, 0.6612, 0.4976], ["O", 0.3287, 0.8778, 0.5917], ["Ti", 0.9316, 0.59, 0.8966], ["O", 0.6617, 0.18, 0.4945], ["O", 0.5032, 0.6674, 0.7198], ["Ti", 0.8365, 0.3579, 0.5665], ["O", 0.0829, 0.8815, 0.5512], ["O", 0.3512, 0.7471, 0.9467], ["Ti", 0.0334, 0.9901, 0.5979], ["O", 0.0023, 0.3169, 0.5868], ["Ti", 0.701, 0.3841, 0.6581], ["Ti", 0.2039, 0.7344, 0.5527], ["O", 0.845, 0.3521, 0.5021], ["Ti", 0.3468, 0.3225, 0.6752], ["O", 0.7781, 0.686, 0.8888], ["Ti", 0.0001, 0.8949, 0.7566], ["Ti", 0.3376, 0.7637, 0.7297], ["Ta", 0.0424, 0.7027, 0.6552], ["O", 0.8941, 0.9023, 0.8074], ["Ti", 0.3247, 0.5815, 0.9202], ["O", 0.3742, 0.6279, 0.5666], ["O", 0.1712, 0.2702, 0.6894], ["O", 0.2099, 0.4771, 0.9549], ["Ti", 0.8455, 0.1814, 0.72], ["O", 0.5897, 0.4387, 0.8078], ["O", 0.3518, 0.8198, 0.5019], ["O", 0.3472, 0.9764, 0.9753], ["O", 0.0417, 0.8876, 0.9744], ["O", 0.7486, 0.7479, 0.9772], ["O", 0.166, 0.814, 0.7761], ["O", 0.4912, 0.5299, 0.9451], ["Ti", 0.9025, 0.55, 0.7379], ["O", 0.8483, 0.4543, 0.974], ["Ti", 0.6651, 0.022, 0.7985], ["O", 0.4056, 0.3897, 0.7293], ["Ti", 0.7332, 0.8621, 0.6199], ["O", 0.5133, 0.4196, 0.6405], ["O", 0.5783, 0.8584, 0.4763], ["O", 0.7383, 0.4961, 0.7056], ["O", 0.7111, 0.2304, 0.5899], ["O", 0.2536, 0.4195, 0.6273], ["O", 0.3546, 0.4504, 0.4732], ["Ti", 0.5472, 0.0476, 0.7069], ["O", 0.6395, 0.8447, 0.8219], ["O", 0.8937, 0.2693, 0.6683], ["Ti", 0.1634, 0.6385, 0.8093], ["O", 0.5143, 0.0781, 0.7738], ["Ti", 0.071, 0.3562, 0.6461], ["O", 0.005, 0.6789, 0.8486], ["O", 0.2158, 0.7023, 0.6886]]}, "structure_after_r2scan": {"lattice_angstrom": [[8.708, 4.354, 0.0], [-4.354, 8.708, 0.0], [0.0, 0.0, 29.132]], "sites_fractional": [["Si", 0.0022, 0.0011, 0.4471], ["Si", 0.2886, 0.0979, 0.4449], ["Si", 0.2161, 0.4045, 0.4445], ["Si", 0.5022, 0.5, 0.4467], ["Si", 0.4283, 0.8146, 0.4512], ["Si", 0.7178, 0.9061, 0.445], ["Si", 0.5747, 0.1859, 0.4474], ["Si", 0.9278, 0.3211, 0.454], ["Si", 0.7891, 0.5978, 0.4449], ["Si", 0.0751, 0.6831, 0.4511], ["C", 0.2518, 0.2502, 0.4086], ["C", 0.3521, 0.9469, 0.4116], ["C", 0.4502, 0.6563, 0.4132], ["C", 0.5504, 0.3462, 0.4117], ["C", 0.6489, 0.0499, 0.4097], ["C", 0.7507, 0.7519, 0.4091], ["C", 0.852, 0.4482, 0.4112], ["C", 0.9489, 0.1576, 0.4143], ["C", 0.0516, 0.8449, 0.4133], ["C", 0.1496, 0.5519, 0.4103], ["Si", 0.0985, 0.2021, 0.3738], ["Si", 0.2008, 0.8955, 0.3747], ["Si", 0.2995, 0.6047, 0.3744], ["Si", 0.4012, 0.2993, 0.3727], ["Si", 0.5001, 0.9989, 0.3727], ["Si", 0.5998, 0.702, 0.3733], ["Si", 0.702, 0.3964, 0.3744], ["Si", 0.8007, 0.1048, 0.3746], ["Si", 0.9021, 0.7992, 0.3733], ["Si", 0.0004, 0.4996, 0.3732], ["C", 0.15, 0.05, 0.3363], ["C", 0.45, 0.15, 0.3363], ["C", 0.35, 0.45, 0.3363], ["C", 0.65, 0.55, 0.3363], ["C", 0.55, 0.85, 0.3363], ["C", 0.85, 0.95, 0.3363], ["C", 0.75, 0.25, 0.3363], ["C", 0.05, 0.35, 0.3363], ["C", 0.95, 0.65, 0.3363], ["C", 0.25, 0.75, 0.3363], ["Si", 0.0, 0.0, 0.2989], ["Si", 0.3, 0.1, 0.2989], ["Si", 0.2, 0.4, 0.2989], ["Si", 0.5, 0.5, 0.2989], ["Si", 0.4, 0.8, 0.2989], ["Si", 0.7, 0.9, 0.2989], ["Si", 0.6, 0.2, 0.2989], ["Si", 0.9, 0.3, 0.2989], ["Si", 0.8, 0.6, 0.2989], ["Si", 0.1, 0.7, 0.2989], ["C", 0.25, 0.25, 0.2616], ["C", 0.35, 0.95, 0.2616], ["C", 0.45, 0.65, 0.2616], ["C", 0.55, 0.35, 0.2616], ["C", 0.65, 0.05, 0.2616], ["C", 0.75, 0.75, 0.2616], ["C", 0.85, 0.45, 0.2616], ["C", 0.95, 0.15, 0.2616], ["C", 0.05, 0.85, 0.2616], ["C", 0.15, 0.55, 0.2616], ["Si", 0.1, 0.2, 0.2242], ["Si", 0.2, 0.9, 0.2242], ["Si", 0.3, 0.6, 0.2242], ["Si", 0.4, 0.3, 0.2242], ["Si", 0.5, 1.0, 0.2242], ["Si", 0.6, 0.7, 0.2242], ["Si", 0.7, 0.4, 0.2242], ["Si", 0.8, 0.1, 0.2242], ["Si", 0.9, 0.8, 0.2242], ["Si", 1.0, 0.5, 0.2242], ["C", 0.15, 0.05, 0.1868], ["C", 0.45, 0.15, 0.1868], ["C", 0.35, 0.45, 0.1868], ["C", 0.65, 0.55, 0.1868], ["C", 0.55, 0.85, 0.1868], ["C", 0.85, 0.95, 0.1868], ["C", 0.75, 0.25, 0.1868], ["C", 0.05, 0.35, 0.1868], ["C", 0.95, 0.65, 0.1868], ["C", 0.25, 0.75, 0.1868], ["Si", 0.0, 0.0, 0.1495], ["Si", 0.3, 0.1, 0.1495], ["Si", 0.2, 0.4, 0.1495], ["Si", 0.5, 0.5, 0.1495], ["Si", 0.4, 0.8, 0.1495], ["Si", 0.7, 0.9, 0.1495], ["Si", 0.6, 0.2, 0.1495], ["Si", 0.9, 0.3, 0.1495], ["Si", 0.8, 0.6, 0.1495], ["Si", 0.1, 0.7, 0.1495], ["C", 0.25, 0.25, 0.1121], ["C", 0.35, 0.95, 0.1121], ["C", 0.45, 0.65, 0.1121], ["C", 0.55, 0.35, 0.1121], ["C", 0.65, 0.05, 0.1121], ["C", 0.75, 0.75, 0.1121], ["C", 0.85, 0.45, 0.1121], ["C", 0.95, 0.15, 0.1121], ["C", 0.05, 0.85, 0.1121], ["C", 0.15, 0.55, 0.1121], ["Si", 0.0995, 0.2048, 0.0757], ["Si", 0.1969, 0.9002, 0.0748], ["Si", 0.2998, 0.6, 0.0717], ["Si", 0.4027, 0.299, 0.0755], ["Si", 0.4996, 0.9946, 0.0754], ["Si", 0.5962, 0.6955, 0.073], ["Si", 0.7005, 0.3978, 0.075], ["Si", 0.8004, 0.0999, 0.076], ["Si", 0.899, 0.802, 0.0753], ["Si", 0.0023, 0.5047, 0.0737], ["C", 0.1469, 0.0551, 0.0404], ["C", 0.4532, 0.1458, 0.0408], ["C", 0.3579, 0.4453, 0.035], ["C", 0.6489, 0.5428, 0.0356], ["C", 0.5419, 0.8434, 0.0348], ["C", 0.8471, 0.9523, 0.0388], ["C", 0.7536, 0.2477, 0.0388], ["C", 0.0545, 0.3561, 0.0357], ["C", 0.9479, 0.6556, 0.0368], ["C", 0.2397, 0.752, 0.0334], ["Si", 0.9942, 0.0194, 0.0037], ["Si", 0.3, 0.1024, 0.0063], ["Si", 0.2142, 0.3802, 0.9987], ["Si", 0.5173, 0.4621, 0.9961], ["Si", 0.3798, 0.8223, 0.9961], ["Si", 0.6995, 0.8937, 0.0022], ["Si", 0.6068, 0.1789, 0.0043], ["Si", 0.8995, 0.3059, 0.0017], ["Si", 0.7989, 0.6007, 0.0015], ["Si", 0.0757, 0.7321, 0.9953], ["O", 0.7819, 0.0061, 0.7363], ["O", 0.2853, 0.5717, 0.863], ["O", 0.586, 0.4131, 0.546], ["Ti", 0.608, 0.2239, 0.55], ["Ti", 0.836, 0.7378, 0.8272], ["O", 0.2123, 0.12, 0.6096], ["Ti", 0.4527, 0.4572, 0.5866], ["O", 0.0379, 0.0605, 0.7322], ["O", 0.8896, 0.998, 0.5991], ["O", 0.8959, 0.7334, 0.6365], ["O", 0.4598, 0.1387, 0.6616], ["O", 0.0843, 0.3558, 0.4735], ["O", 0.1475, 0.0505, 0.4726], ["O", 0.0519, 0.5041, 0.6782], ["O", 0.5526, 0.0302, 0.5623], ["Ti", 0.5293, 0.5194, 0.7616], ["O", 0.0503, 0.6516, 0.9471], ["O", 0.8389, 0.5838, 0.7899], ["O", 0.1413, 0.6401, 0.5968], ["O", 0.2543, 0.2322, 0.9759], ["O", 0.7036, 0.2142, 0.6946], ["O", 0.9077, 0.3256, 0.7615], ["O", 0.5624, 0.3112, 0.9747], ["O", 0.4261, 0.1439, 0.4729], ["O", 0.6686, 0.7765, 0.5715], ["Ta", 0.8093, 0.3554, 0.8177], ["O", 0.9237, 0.6448, 0.4737], ["O", 0.1077, 0.5211, 0.7737], ["Ti", 0.3917, 0.076, 0.605], ["O", 0.947, 0.161, 0.9755], ["O", 0.9149, 0.4125, 0.8681], ["O", 0.8578, 0.9521, 0.4733], ["O", 0.8268, 0.4775, 0.6095], ["O", 0.6455, 0.5541, 0.4713], ["Ti", 0.5134, 0.8493, 0.5504], ["O", 0.3832, 0.6177, 0.783], ["O", 0.9834, 0.7266, 0.7222], ["O", 0.7771, 0.1698, 0.828], ["O", 0.6536, 0.0386, 0.9757], ["O", 0.4267, 0.2463, 0.5755], ["O", 0.6643, 0.929, 0.6598], ["O", 0.4428, 0.9175, 0.7138], ["O", 0.1106, 0.892, 0.6549], ["O", 0.1657, 0.6695, 0.497], ["O", 0.3689, 0.8817, 0.591], ["Ti", 0.9665, 0.5823, 0.8954], ["O", 0.6701, 0.1868, 0.4918], ["O", 0.5475, 0.6552, 0.7213], ["Ti", 0.8829, 0.3579, 0.5666], ["O", 0.1201, 0.8861, 0.5547], ["O", 0.3575, 0.7452, 0.9473], ["Ti", 0.0753, 0.988, 0.6031], ["O", 0.0515, 0.3199, 0.5848], ["Ti", 0.741, 0.3789, 0.6559], ["Ti", 0.235, 0.7352, 0.5508], ["O", 0.8561, 0.3483, 0.5035], ["Ti", 0.3912, 0.3176, 0.6767], ["O", 0.8101, 0.6711, 0.8862], ["Ti", 0.0415, 0.8881, 0.754], ["Ti", 0.3806, 0.7543, 0.7291], ["Ta", 0.0851, 0.6952, 0.6549], ["O", 0.9336, 0.8929, 0.804], ["Ti", 0.3371, 0.5789, 0.9216], ["O", 0.4038, 0.6275, 0.5656], ["O", 0.2177, 0.2653, 0.691], ["O", 0.2154, 0.4711, 0.9524], ["Ti", 0.89, 0.1758, 0.7184], ["O", 0.6349, 0.427, 0.8087], ["O", 0.3654, 0.8207, 0.503], ["O", 0.3469, 0.9748, 0.9756], ["O", 0.0412, 0.8867, 0.9744], ["O", 0.7492, 0.7483, 0.9764], ["O", 0.2064, 0.8081, 0.7742], ["O", 0.5031, 0.5326, 0.9459], ["Ti", 0.9442, 0.5403, 0.7364], ["O", 0.8508, 0.4532, 0.9741], ["Ti", 0.713, 0.0115, 0.7959], ["O", 0.452, 0.3803, 0.731], ["Ti", 0.7762, 0.8582, 0.6165], ["O", 0.5544, 0.419, 0.6412], ["O", 0.584, 0.8594, 0.4761], ["O", 0.7847, 0.4882, 0.7034], ["O", 0.7516, 0.235, 0.5902], ["O", 0.2953, 0.4176, 0.6293], ["O", 0.358, 0.4501, 0.4726], ["Ti", 0.5945, 0.0389, 0.7053], ["O", 0.6802, 0.837, 0.8195], ["O", 0.9421, 0.259, 0.6663], ["Ti", 0.2006, 0.6348, 0.8088], ["O", 0.5624, 0.0715, 0.7712], ["Ti", 0.1169, 0.3465, 0.6458], ["O", 0.0388, 0.676, 0.8474], ["O", 0.263, 0.6908, 0.6869]]}, "definitions": "The barrier for holes is the channel's valence edge less the insulator's, and that for electrons is the insulator's conduction edge less the channel's. By our own rule, the glass's valence edge passes over one filled level for every 20 anions, which in oxides usually puts it 0.2 to 0.7 eV under the highest, and with nitrogen can put it further. Its conduction edge passes over up to as many empty levels that are spread over fewer than ten atoms.", "run_times": ["r²SCAN and HSE06 on the channel's crystal in our DFT code (8 atoms): 9 s on 16 vCPUs (AMD EPYC).", "melt, quench and vibrations of the glass with PET-MAD, 6 runs (107 atoms): 2,342 to 2,543 s each on 4 vCPUs (AMD EPYC).", "r²SCAN relaxation of the glass in our DFT code, 6 runs (107 atoms): 296 to 766 s each on 16 vCPUs (AMD EPYC).", "levels of the glass in our DFT code, once with HSE06 and twice with dielectric-dependent PBE0, 6 runs (107 atoms): 340 to 568 s each on 16 vCPUs (AMD EPYC, Intel Xeon).", "melt and quench of the insulator on the channel with PET-MAD, 10 runs (223 atoms): 997 to 1,566 s each on 16 vCPUs (AMD EPYC).", "r²SCAN relaxation of the stack in our DFT code, 10 runs (223 atoms): 103 to 245 s each on 16 vCPUs (AMD EPYC, Intel Xeon)."]}